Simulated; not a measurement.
{"formula": "SrNdCuS3", "space_group": "Pnma", "property": "elastic stiffness", "method": {"name": "r²SCAN, from the stresses under strains of about 1% with the atoms relaxed, at 0 K", "program": "our DFT code", "known_error": "In our tests of r²SCAN on semiconductors and insulators without moments, the bulk modulus was typically 6% from the measured one (167 crystals), and the shear modulus 4%, mostly too high (57)."}, "notes": ["The constants are the independent ones, in Voigt's notation, with x along a and y in the plane of a and b.", "The first three moduli are a polycrystal's, as Hill's means of Reuss's and Voigt's bounds, and they give the sound speeds and the Debye temperature. The hydrostatic bulk modulus is a single crystal's, in the limit of zero pressure. The minimum conductivity is Cahill's estimate of what vibrations alone would carry in the same solid fully disordered, at high temperature, and isn't the crystal's.", "An elastically stable crystal can still have unstable vibrations.", "With 4f held in the core, any softening from those electrons' order or their response to a strain is left out. In our tests on 19 such crystals of trivalent lanthanides, eight of them elements, the bulk modulus was typically 4% from the measured one.", "The remaining notes are on the crystal's structure and ground state.", "Nd is calculated as trivalent, with its 4f electrons held in the core, so their moment and levels are left out. Its PAW file is pslibrary's, regenerated with an added f projector that was set by agreement with VASP.", "r²SCAN puts Cu's and Ag's filled d levels too high, so such a compound's gap is typically 0.6 to 1.1 eV too narrow, and can close."], "caution": "The crystal's structure or ground state is in some doubt; see the notes after the results.", "structure": {"cell": {"a": 10.662, "b": 4.006, "c": 12.937}, "sites": [["Sr", "4c", 0.2089, 0.25, 0.0036], ["Nd", "4c", 0.4819, 0.25, 0.769], ["Cu", "4c", 0.2695, 0.25, 0.2772], ["S", "4c", 0.1098, 0.25, 0.3996], ["S", "4c", 0.2399, 0.25, 0.6745], ["S", "4c", 0.4502, 0.25, 0.379]], "relaxed_in": "r²SCAN", "starting_structure": "a calculated one from the Materials Project"}, "values": {"bulk_modulus_GPa": 55.6, "shear_modulus_GPa": 32.7, "young_modulus_GPa": 82.0, "poisson_ratio": 0.25, "elastically_stable": true, "elastic_constants_GPa": {"C11": 118, "C12": 26.1, "C13": 39.4, "C22": 130, "C23": 34.1, "C33": 68.0, "C44": 37.5, "C55": 26.9, "C66": 34.1}, "density_g_per_cm3": 4.71, "hydrostatic_bulk_modulus_GPa": 53.9, "bulk_modulus_bounds_GPa": [53.9, 57.3], "shear_modulus_bounds_GPa": [31.3, 34.1], "universal_anisotropy_index": 0.52, "bulk_over_shear_modulus": 1.7, "young_moduli_along_x_y_z_GPa": [94.6, 113, 49.7], "linear_compressibilities_along_x_y_z_per_TPa": [4.15, 4.17, 10.2], "longitudinal_sound_speed_km_per_s": 4.59, "transverse_sound_speed_km_per_s": 2.64, "mean_sound_speed_km_per_s": 2.93, "debye_temperature_K": 306, "minimum_lattice_thermal_conductivity_W_per_m_K": 0.68}, "ground_state": {"method": "r²SCAN", "program": "our DFT code", "energy_above_hull_meV_per_atom": 0, "magnetic_order_without_4f_moments": "none"}, "notes_on_the_results": {"notes": ["The remaining notes are on the crystal's structure and ground state.", "Learned potentials relaxed some other structures of this formula and put them higher, and DFT didn't calculate them, so one may still be lower."]}, "run_times": {"this_property": ["Our DFT code, r²SCAN relaxation in a fixed cell for the elastic constants, 7 runs (24 atoms, 40 k-points): from 18 s (2 steps) to 41 s (5 steps) on 16 vCPUs (AMD EPYC), summing to 4.0 min."]}}